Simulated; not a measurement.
{"formula": "BaGaAs", "space_group": "Cm", "property": "relaxed structure and formation energy", "method": {"name": "r²SCAN+rVV10", "program": "dft"}, "notes": ["A learned potential took the relaxation's first steps, and DFT finished it. No distortion of lower symmetry was looked for, except any that an order of spins or orbitals brings, so the crystal may be unstable against one.", "The hull is built from a list of measured and predicted phases of these elements, in the same method. Most of those were relaxed by a learned potential and then loosely by DFT, which in a few left the potential's cell as it was.", "A label such as Ba1 counts that element's sites, in the structure's order.", "The formation energy is relative to bcc Ba, α-Ga and grey As.", "Our list of phases has no other structure of this formula, so none was compared."], "caution": "Some of these results are doubtful; see the notes after them.", "values": {"formation_energy_eV_per_atom": -0.89, "energy_above_hull_meV_per_atom": 116, "cohesive_energy_eV_per_atom": 3.66, "band_gap_eV": 0.34, "gap_is_direct": false, "least_direct_gap_eV": 0.91, "density_g_per_cm3": 5.48, "volume_Å3_per_atom": 28.49, "magnetic_order": "none", "dimensions_of_bonding": 3, "is_polar": true, "nearest_neighbours_Å": {"Ga–As": 2.64, "Ba–As": 3.32}, "neighbours": {"Ba1": "5 As (2 at 3.34, 2 at 3.38 and 1 at 3.60 Å) and 4 Ga (2 at 3.44, 1 at 3.46 and 1 at 3.57 Å)", "Ba2": "5 As at 3.32 to 3.58 Å and 4 Ga (2 at 3.40, 1 at 3.57 and 1 at 3.66 Å)", "Ga1": "3 As (2 at 2.72 and 1 at 2.73 Å), 2 Ga at 2.72 Å and 5 Ba (2 at 3.40, 1 at 3.46 and 2 at 3.57 Å)", "Ga2": "3 As (2 at 2.64 and 1 at 2.79 Å) and 2 Ga at 2.72 Å [GaAs₃, with angles of 97 and 114°]", "As1": "3 Ga (2 at 2.64 and 1 at 2.73 Å) and 5 Ba at 3.38 to 3.60 Å [AsGa₃Ba₅ triangular dodecahedron]", "As2": "3 Ga (2 at 2.72 and 1 at 2.79 Å) and 5 Ba (2 at 3.32, 2 at 3.34 and 1 at 3.52 Å)"}, "lowest_mixture_of_other_formulas": [{"formula": "Ba7Ga4As9", "space_group": "Pmmn", "share_of_atoms": 0.494, "formation_energy_eV_per_atom": -1.121, "structure_is_from": "the Materials Project"}, {"formula": "Ba3GaAs3", "space_group": "Pnma", "share_of_atoms": 0.259, "formation_energy_eV_per_atom": -1.243, "structure_is_from": "the Materials Project"}, {"formula": "BaGa4", "space_group": "I4/mmm", "share_of_atoms": 0.247, "formation_energy_eV_per_atom": -0.527, "structure_is_from": "the Materials Project"}], "energy_above_that_mixture_meV_per_atom": 116}, "structure": {"cell": {"a": 11.878, "b": 4.436, "c": 6.83, "beta": 108.18}, "sites": [["Ba", "2a", 0, 0, 0], ["Ba", "2a", 0.3454, 0, 0.4294], ["Ga", "2a", 0.0735, 0, 0.5478], ["Ga", "2a", 0.6482, 0, 0.7836], ["As", "2a", 0.2746, 0, 0.8803], ["As", "2a", 0.6287, 0, 0.3663]], "relaxed_in": "r²SCAN+rVV10", "before_relaxation": {"source": "a calculated one from the Alexandria database", "space_group": "Cm", "cell": {"a": 11.977, "b": 4.524, "c": 6.925, "beta": 107.98}, "sites": [["Ba", "2a", 0, 0, 0], ["Ba", "2a", 0.3444, 0, 0.4308], ["Ga", "2a", 0.0732, 0, 0.5471], ["Ga", "2a", 0.6487, 0, 0.7846], ["As", "2a", 0.275, 0, 0.8791], ["As", "2a", 0.6286, 0, 0.3636]]}}, "notes_on_the_results": {"notes": ["With a gap as narrow as this crystal's, r²SCAN+rVV10 can put the wrong valley lowest, as it does in Ge.", "Through its 5 As, Ba1 shares a face with 1 Ba, edges with 4 Ba and 2 Ga, and corners with 9 Ba (Ba–As–Ba 80 to 134°) and 11 Ga. Through its 5 As, Ba2 shares faces with 1 Ba and 1 Ga, edges with 2 Ba and 2 Ga, and corners with 13 Ba (Ba–As–Ba 80 to 154°) and 8 Ga. Through its 3 As, Ga1 shares a face with 1 Ba, edges with 1 Ba and 2 Ga, and corners with 10 Ba and 2 Ga (Ga–As–Ga 109°). Through its 3 As, Ga2 shares edges with 3 Ba and 2 Ga, and corners with 9 Ba and 2 Ga (Ga–As–Ga 114°).", "No moments survive from a start with parallel spins.", "The band gap is indirect, from the zone-boundary point k = (1, 0, 0) to the zone-boundary point k = (0, 0, 0.5). The least direct gap lies at a point near k = (0, 0, 0.36). Here k is in the reciprocal axes of the conventional cell.", "In r²SCAN+rVV10, a gap as narrow as this crystal's is often half the real one, or less."], "on_the_method": {"known_error": "On compounds with a large volume per atom in our tests, it missed measured formation enthalpies by 0.06 eV per atom and volumes by 1.7% on average. Its competing phases and elements may have used any of our builds. Put on one zero, their energies agreed within 0.13 meV per atom in nine of ten, but about one magnetic run in fifty ended in another state."}}, "run_times": {"relaxation_and_ground_state": ["The learned potential PET-MAD, first guess at the structure, which DFT may not use (6 atoms): 12 s on 4 vCPUs (AMD EPYC).", "r²SCAN+rVV10 single point, 2 runs (6 atoms): 17 s (50 k-points, spin-polarised) and 23 s (240 k-points) on 4 vCPUs (Intel Xeon).", "r²SCAN+rVV10 relaxation (6 atoms, 135 k-points, 7 steps): 22 s on 16 vCPUs (Intel Xeon).", "r²SCAN+rVV10 single point with band energies (6 atoms, 135 k-points, bands at 206 k-points): 26 s on 16 vCPUs (Intel Xeon).", "r²SCAN+rVV10 single point with band energies, 2 runs (6 atoms, 135 k-points): 15 s (bands at 11 k-points) and 25 s (bands at 49 k-points) on 4 vCPUs (Intel Xeon).", "Together these used 19 vCPU-minutes."]}}